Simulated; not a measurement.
{"formula": "C13H14N2O3S", "space_group": "P-1", "property": "refractive index and optical absorption", "method": {"name": "r²SCAN+rVV10 by independent particles, moved to HSE06's gap, without excitons, local fields, phonons or spin–orbit coupling", "program": "dft", "known_error": "In our tests on three crystals of molecules or rare-gas atoms the refractive index was 6 to 9% too high, partly because their relaxed cells are denser than the measured ones."}, "notes": ["Local fields, which are strong in a molecule or a molecular ion, would lower the index most along its bonds, and can halve the birefringence, though they hardly changed a carbonate's.", "The onsets rest on HSE06's gap, which is too narrow in such crystals, and leave out excitons, which lower a real edge and so take back much of that error, or reverse it. In our two tests, that gap lay 0.3 and 0.4 eV above the measured edge of absorption.", "Coordinates of k are in the reciprocal axes of the conventional cell.", "The remaining notes are on the crystal's structure and ground state.", "In a crystal of molecules, the gap in r²SCAN+rVV10 was typically 35 to 45% narrower than by G₀W₀ in our tests."], "values": {"refractive_index_at_long_wavelengths": 1.83, "electronic_permittivity": 3.36, "refractive_index_at_589_nm": 1.9, "refractive_index_at_589_nm_by_polarisation": {"at 44° from b": 1.76, "at 44° from c": 1.82, "at 17° from a": 2.11}, "birefringence_at_long_wavelengths": 0.275, "birefringence_at_589_nm": 0.354, "abbe_number": 14, "onset_of_direct_absorption_at_1_per_μm_eV": 3.34, "onset_above_band_gap_eV": 0.01, "onset_of_direct_absorption_at_10_per_μm_eV": 3.54, "direct_absorption_at_589_nm_per_μm": 0, "efficiency_of_an_ideal_solar_cell_0.5_μm_thick_by_direct_absorption_percent": 2.0}, "structure": {"cell": {"a": 7.288, "b": 7.483, "c": 11.061, "alpha": 87.57, "beta": 86.33, "gamma": 88.66}, "sites": [["C", "2i", 0.0136, 0.1527, 0.1292], ["C", "2i", 0.0276, 0.9819, 0.1808], ["C", "2i", 0.0934, 0.7021, 0.4405], ["C", "2i", 0.0788, 0.2864, 0.6005], ["C", "2i", 0.1066, 0.3073, 0.7338], ["C", "2i", 0.1258, 0.1262, 0.7995], ["C", "2i", 0.1502, 0.7311, 0.5653], ["C", "2i", 0.1573, 0.7812, 0.9043], ["C", "2i", 0.2195, 0.5951, 0.2473], ["C", "2i", 0.2471, 0.2482, 0.5275], ["C", "2i", 0.294, 0.0615, 0.8379], ["C", "2i", 0.3106, 0.89, 0.8906], ["C", "2i", 0.392, 0.1335, 0.3507], ["H", "2i", 0.0318, 0.5471, 0.1277], ["H", "2i", 0.0447, 0.6915, 0.6342], ["H", "2i", 0.1336, 0.236, 0.1137], ["H", "2i", 0.161, 0.9309, 0.2055], ["H", "2i", 0.1741, 0.8732, 0.5764], ["H", "2i", 0.2307, 0.3834, 0.7434], ["H", "2i", 0.2737, 0.5866, 0.9975], ["H", "2i", 0.2775, 0.6564, 0.5805], ["H", "2i", 0.3695, 0.6603, 0.3877], ["H", "2i", 0.3491, 0.0967, 0.2633], ["H", "2i", 0.4131, 0.1465, 0.8262], ["H", "2i", 0.4418, 0.8389, 0.9199], ["H", "2i", 0.4638, 0.0217, 0.3947], ["H", "2i", 0.4795, 0.2493, 0.3385], ["O", "2i", 0.1657, 0.6092, 0.9485], ["O", "2i", 0.2243, 0.1769, 0.4205], ["O", "2i", 0.4006, 0.2741, 0.5622], ["N", "2i", 0.0489, 0.5901, 0.212], ["N", "2i", 0.2389, 0.6561, 0.3604], ["S", "2i", 0.4071, 0.5276, 0.1622]], "relaxed_in": "r²SCAN+rVV10", "starting_structure": "a measured one from the Crystallography Open Database"}, "ground_state": {"method": "r²SCAN+rVV10", "program": "dft", "energy_above_hull_meV_per_atom": 189, "magnetic_order": "none"}, "notes_on_the_results": {"notes": ["Every transition is moved up by 0.73 eV, which makes the least direct gap 3.34 eV, as in HSE06. That is also its band gap, to within 0.02 eV.", "The transition across r²SCAN+rVV10's least direct gap, at the zone-boundary point k = (0.5, 0.5, 0.5), is weak: its Kane energy 2|p|²/m is 0.59 eV, as a mean over polarisations. The first transition at that point whose mean Kane energy is 1 eV or more lies 0.66 eV higher.", "Some polarisation reaches 1 per μm at 3.34 eV, and at 3.97 eV all of them do, a spread of 0.63 eV. The first polarisation lies at 28° from a and the last at 48° from c, 78° apart.", "Up to 10 eV, the mean ε₂, smoothed by 0.1 eV, has peaks of 3.1 at 4.1 eV, 4.1 at 6.1 eV and 1.6 at 7.7 eV.", "The remaining notes are on the crystal's structure and ground state.", "Its volume ends 6% smaller than in the measured structure from which it began. The calculation leaves out thermal and zero-point expansion."]}, "run_times": {"this_property": ["HSE06 single point with band energies (66 atoms, 18 k-points, bands at 7 k-points): 42 s on 32 vCPUs (Intel Xeon).", "r²SCAN+rVV10 single point with independent-particle optics (66 atoms, 32 k-points, 8-point k-mesh for the optics, 251 bands, k·p interpolation between the k-points): 47 s on 16 vCPUs (Intel Xeon).", "r²SCAN+rVV10 single point with independent-particle optics (66 atoms, 32 k-points, 1 k-point for the optics, 90 empty bands): 43 s on 16 vCPUs (Intel Xeon).", "Together these used 46 vCPU-minutes."]}}